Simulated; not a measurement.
{"formula": "Na3PtSb2", "space_group": "Immm", "property": "plasma frequency and Fermi velocity", "method": {"name": "r²SCAN+rVV10", "program": "The DFT code and BoltzTraP2 26.3.1", "known_error": "In our tests on 28 metals, its plasma frequencies missed the measured ones by 13% in the median and were mostly too high, most of all in the magnets Fe and FeSn, at 1.7 and 2.6 times the measured."}, "notes": ["BoltzTraP2 interpolated the bands from 268 irreducible k-points. The sums over the Fermi surface are at 300 K, without spin–orbit coupling. The plasma frequency is Drude's, unscreened. All electrons are taken to have one mean free path λ, which isn't calculated. Correlations that make electrons heavier are left out."], "values": {"plasma_frequency_eV": 2.85, "rms_fermi_velocity_1e5_m_per_s": 5.42, "resistivity_times_mean_free_path_1e-16_ohm_m2": 35.9, "lowest_plasma_frequency_eV": 1.25, "highest_plasma_frequency_eV": 4.08, "resistivity_times_mean_free_path_along_best_axis_1e-16_ohm_m2": 21.3, "resistivity_times_mean_free_path_along_worst_axis_1e-16_ohm_m2": 121}, "structure": {"cell": {"a": 3.627, "b": 5.05, "c": 16.244}, "sites": [["Na", "2a", 0, 0, 0], ["Na", "4j", 0.5, 0, 0.1816], ["Pt", "2c", 0.5, 0.5, 0], ["Sb", "4j", 0.5, 0, 0.3792]], "relaxed_in": "r²SCAN+rVV10", "starting_structure": "a calculated one from the Alexandria database"}, "ground_state": {"method": "r²SCAN+rVV10", "program": "dft", "energy_above_hull_meV_per_atom": 31, "magnetic_order": "none"}, "notes_on_the_results": {"notes": ["The plasma frequency is 4.08 eV along a, 2.49 along b and 1.25 along c, with a root mean square of 2.85. On their own k-mesh, these sums have 0.26 states per eV and atom at the Fermi level.", "The resistivity times λ is 21.3 × 10⁻¹⁶ Ω m² along a, 35.5 along b and 121 along c, with a harmonic mean of 35.9."]}, "run_times": {"this_property": ["r²SCAN+rVV10 single point with band energies (6 atoms, 336 k-points, bands at 103 k-points): 26 s on 4 vCPUs (Intel Xeon).", "r²SCAN+rVV10 single point with band energies, 2 runs (6 atoms, 336 k-points): 12 s (bands at 268 k-points) and 18 s (bands at 320 k-points) on 16 vCPUs (Intel Xeon).", "BoltzTraP2, band interpolation and Boltzmann transport, 2 runs (6 atoms, 2 bands): 3 s (103 irreducible k-points) and 3 s (268 irreducible k-points) on 4 vCPUs (Intel Xeon).", "Together these used 10 vCPU-minutes."]}}